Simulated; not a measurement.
{"formula": "Co3Fe4(PO4)6", "space_group": "P-1", "property": "Bader charges", "method": {"name": "r²SCAN+U (U = 2.3 eV on Co and 2.5 eV on Fe), with Bader's analysis of the density", "program": "our DFT code", "known_error": "In our tests on over 100 crystals, our DFT code's and VASP's mean charges of an element differed by 0.01 e in the median, and by about 0.3 e at most, in perchlorates, where our DFT code's match a calculation with all the electrons."}, "notes": ["Sites are numbered by element in the order of the structure's list, and are given only where an element's atoms differ by 0.05 e or more.", "A Bader charge is not an oxidation state: in a salt it's usually smaller, and in an alloy it also counts how the atoms share the space.", "Our own script averages the atoms' charges, and gives any maximum of the density on a bond between two like atoms of a non-metal or metalloid to those atoms.", "The remaining notes are on the crystal's structure and ground state.", "In our tests on oxides, the gap in r²SCAN with a U missed measured ones by 0.5 eV on average, and was about as often too wide as too narrow.", "r²SCAN+U can choose the wrong magnetic order, or give one to a crystal that really has none."], "structure": {"cell": {"a": 6.354, "b": 7.927, "c": 9.314, "alpha": 104.48, "beta": 108.65, "gamma": 101.6}, "sites": [["Co", "1a", 0, 0, 0], ["Co", "2i", 0.2931, 0.8099, 0.2895], ["Fe", "2i", 0.0469, 0.7243, 0.5281], ["Fe", "2i", 0.3827, 0.4515, 0.1144], ["P", "2i", 0.0899, 0.5919, 0.8317], ["P", "2i", 0.2264, 0.1483, 0.7709], ["P", "2i", 0.3927, 0.2253, 0.3681], ["O", "2i", 0.0157, 0.1892, 0.6614], ["O", "2i", 0.0616, 0.5479, 0.6526], ["O", "2i", 0.1095, 0.7847, 0.9152], ["O", "2i", 0.1246, 0.5391, 0.1629], ["O", "2i", 0.2108, 0.9498, 0.7078], ["O", "2i", 0.2267, 0.1979, 0.9438], ["O", "2i", 0.2483, 0.2737, 0.4648], ["O", "2i", 0.2657, 0.0355, 0.2349], ["O", "2i", 0.309, 0.538, 0.9148], ["O", "2i", 0.373, 0.7746, 0.51], ["O", "2i", 0.4475, 0.3657, 0.2888], ["O", "2i", 0.4555, 0.2671, 0.7751]], "relaxed_in": "r²SCAN+U (U = 2.3 eV on Co and 2.5 eV on Fe)", "starting_structure": "a measured one from the Crystallography Open Database"}, "values": {"mean_charges_e": {"Co": 1.49, "Fe": 2.04, "P": 3.89, "O": -1.5}, "charges_of_unlike_sites_e": {"Co1": 1.53, "Co2": 1.47, "O1": -1.5, "O2": -1.5, "O3": -1.54, "O4": -1.49, "O5": -1.49, "O6": -1.49, "O7": -1.48, "O8": -1.51, "O9": -1.5, "O10": -1.51, "O11": -1.47, "O12": -1.5}, "mean_basin_volumes_Å3": {"Co": 10.2, "Fe": 7.7, "P": 2.7, "O": 13.7}}, "ground_state": {"method": "r²SCAN+U", "program": "our DFT code", "energy_above_hull_meV_per_atom": 0, "magnetic_order": "antiferromagnetic"}, "run_times": {"this_property": ["Our DFT code, r²SCAN+U single point with Bader charges (74 atoms, 48 k-points, spin-polarised): 4.2 min on 16 vCPUs (AMD EPYC)."]}}